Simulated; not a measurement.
{"material": "amorphous As₂₆S₇₄", "family": "infrared chalcogenide glasses", "design": {"base": "S", "second": "As", "second_percent": 26, "third": null, "third_percent": 0, "fourth": null, "fourth_percent": 0}, "nominal_atomic_percent": {"As": 26.0, "S": 74.0}, "method": "One cell of this glass, which learned potentials quenched from the melt and DFT then relaxed. One cell's values scatter about the glass's. The melts were cooled under a load, which was chosen to bring six trial glasses near their measured densities. So fast a quench leaves more disorder than a real glass has, and the composition may really crystallise or unmix. VASP then calculated the cells in r²SCAN+rVV10 at one k-point, without spin. A cell counts as relaxed if no force is over 0.15 eV/Å. A learned potential proposes how the ions follow a strain or a field, and directions in which it slides are pinned. That can leave one cell's modulus a fifth too high. The moduli are Voigt's averages, an upper bound. Neighbours are counted within 0.4 Å of the sum of their covalent radii but not across four-membered rings, and their means are over the atoms. The mean bond length averages each kind of bond's median. The formation energy is from the elements' crystals and molecules, whose runs had their own cutoff and k-meshes, with no correction. The electrons' responses are plain r²SCAN's. The spectrum is of independent electrons on a finer mesh, with the empty bands raised by HSE06's shift. Tauc's line is fitted where α is 100,000 to 400,000 per cm. The index is at 1550 nm, from that spectrum alone. The index leaves out the defects' absorption, below the Tauc gap or under 0.25 eV in r²SCAN. A nearly gapless cell's index can be a fifth from the others'.", "check_against_measurements": {"summary": "Against measurements on chalcogenide films and glasses, this method's mean error, and its root-mean-square error in a change, were: density 3% low and 4% (32 cases, and 1 with no value); Young's modulus 14% low and 20% (32 cases); index 7% high and 11% (18 cases); dielectric constant κ 4% high and 24% (8 cases, and 2 with no value); Tauc gap 22% low and 29% (27 cases). Over amorphous materials of all sorts, they were 1% high and 2% for 50 bond lengths, and 1% high and 13% for 53 coordination numbers. Between like materials the Tauc gap did no better than predicting no change. There were too few cases to judge dielectric constant κ. No formation energy or thermal conductivity was compared.", "properties": {"density": {"bar": "met", "least_change_taken_as_resolved": "10%"}, "Young's modulus": {"bar": "missed, with an error in a change of 20%, against a bar of 13% and 44% for predicting no change", "least_change_taken_as_resolved": "22%"}, "refractive index": {"bar": "missed, with an error in a change of 11%, against a bar of 3.5% and 22% for predicting no change", "least_change_taken_as_resolved": "13%"}, "mean bond length": {"bar": "missed, with an error in a change of 2.7% among films, against a bar of 2% and 22% for predicting no change", "least_change_taken_as_resolved": "4%"}, "mean coordination number": {"bar": "missed, with an error in a change of 13% (15% among films), against a bar of 10% and 69% for predicting no change", "least_change_taken_as_resolved": "17%"}}, "failed": {"Tauc gap, between like materials": "an error in a change of 29%, against a bar of 9% and 24% for predicting no change"}}, "atoms_in_the_cell": {"As": 26, "S": 74}, "density_g_per_cm3": 2.73, "youngs_modulus_gpa": 17.355, "mean_coordination": 2.24, "mean_bond_length_angstrom": 2.214, "formation_energy_ev_per_atom": -0.002, "refractive_index": 2.373, "tauc_gap_ev": 2.065, "bulk_modulus_gpa": 11.397, "shear_modulus_gpa": 6.963, "electronic_dielectric_constant": 5.679, "hse06_gap_between_levels_at_gamma_ev": 1.231, "failures": ["It gave no ions' response. The learned potential, which proposes the ions' moves, kept sliding into other minima."], "structure_from_the_learned_potential": {"cubic_cell_side_angstrom": 13.644, "positions_angstrom": {"As": [[9.128, 13.086, 10.58], [8.568, 6.472, 7.736], [1.844, 4.171, 2.159], [3.314, 13.167, 0.658], [9.882, 10.549, 0.966], [10.225, 3.326, 7.425], [3.825, 1.568, 3.381], [1.261, 5.109, 6.762], [4.355, 4.548, 5.291], [1.463, 7.212, 4.052], [7.178, 10.618, 9.553], [5.985, 0.815, 4.375], [8.611, 12.56, 6.389], [13.532, 0.304, 5.416], [0.273, 2.654, 11.14], [9.549, 1.876, 2.38], [11.992, 6.585, 0.086], [7.135, 6.019, 11.237], [1.815, 7.612, 10.389], [4.905, 11.506, 12.309], [11.15, 13.538, 13.596], [7.574, 3.13, 13.373], [12.763, 8.573, 8.535], [4.823, 3.453, 11.776], [13.33, 9.884, 0.624], [0.404, 10.751, 6.12]], "S": [[4.215, 1.51, 1.164], [12.152, 5.485, 9.94], [10.389, 12.569, 1.83], [8.476, 4.304, 8.414], [1.437, 2.399, 13.054], [5.7, 4.782, 10.114], [7.211, 12.834, 9.365], [7.828, 8.577, 2.678], [1.165, 1.834, 8.074], [12.369, 9.094, 2.546], [4.545, 7.378, 12.108], [9.224, 10.055, 8.576], [13.174, 1.19, 3.353], [10.826, 1.927, 9.15], [7.494, 1.699, 1.511], [7.689, 11.985, 3.413], [9.594, 4.156, 3.001], [0.306, 12.885, 12.151], [13.628, 11.641, 8.242], [12.599, 11.982, 4.87], [4.98, 3.588, 3.381], [10.653, 7.461, 12.035], [8.251, 11.005, 13.015], [4.982, 1.258, 6.401], [6.389, 1.821, 11.933], [13.63, 3.441, 7.724], [5.693, 4.428, 13.622], [3.239, 9.855, 4.404], [2.26, 3.674, 5.323], [7.673, 7.444, 9.603], [3.49, 8.687, 13.546], [7.965, 4.967, 2.135], [11.471, 10.278, 13.023], [3.241, 11.142, 9.119], [13.38, 13.224, 0.467], [10.02, 0.511, 5.58], [5.905, 10.133, 7.629], [6.493, 6.646, 6.804], [4.053, 8.131, 10.312], [9.17, 1.714, 10.374], [10.863, 2.08, 0.537], [8.141, 13.022, 12.681], [1.356, 8.187, 8.282], [8.756, 6.168, 0.616], [6.273, 7.886, 3.8], [5.806, 12.171, 4.222], [2.611, 6.277, 2.29], [3.236, 7.867, 5.295], [2.934, 10.246, 12.443], [5.147, 11.808, 0.877], [2.089, 2.104, 9.896], [11.083, 7.621, 1.93], [12.892, 0.596, 11.067], [13.179, 4.325, 2.39], [10.441, 5.665, 11.067], [8.87, 10.989, 4.765], [5.533, 3.183, 6.749], [12.737, 3.159, 3.98], [1.487, 9.419, 3.364], [12.454, 9.056, 6.366], [8.798, 2.069, 6.172], [2.056, 5.363, 10.051], [3.733, 13.386, 12.043], [1.784, 4.402, 13.52], [4.53, 11.572, 7.438], [10.132, 11.735, 7.86], [1.753, 12.482, 8.893], [2.985, 5.144, 8.263], [6.966, 6.215, 4.845], [11.916, 6.437, 8.135], [2.475, 12.366, 3.546], [2.092, 13.212, 5.344], [7.515, 7.794, 0.785], [0.181, 7.802, 13.522]]}}, "structure_relaxed_by_dft": {"cubic_cell_side_angstrom": 13.8, "positions_angstrom": {"As": [[9.195, 13.237, 10.678], [8.554, 6.489, 7.753], [1.822, 4.181, 2.19], [3.371, 13.181, 0.707], [10.01, 10.799, 1.044], [10.349, 3.364, 7.56], [3.848, 1.486, 3.41], [1.265, 4.992, 6.791], [4.259, 4.514, 5.292], [1.602, 7.288, 4.174], [7.306, 10.736, 9.653], [5.985, 0.761, 4.449], [8.741, 12.777, 6.386], [13.705, 0.269, 5.484], [0.405, 2.704, 11.261], [9.576, 1.956, 2.362], [12.376, 6.847, 0.015], [6.991, 6.329, 11.321], [1.8, 7.647, 10.343], [5.033, 11.537, 12.5], [11.271, 13.79, 0.002], [7.572, 3.171, 13.55], [12.918, 8.649, 8.615], [4.902, 3.509, 11.843], [13.493, 10.201, 0.853], [0.347, 10.877, 6.232]], "S": [[4.258, 1.386, 1.181], [12.326, 5.612, 10.025], [10.406, 12.851, 1.875], [8.53, 4.347, 8.484], [1.774, 2.501, 13.05], [6.003, 4.81, 10.138], [7.264, 12.955, 9.481], [8.084, 8.63, 2.815], [1.168, 1.748, 8.201], [12.548, 9.15, 2.643], [4.552, 7.177, 11.909], [9.332, 10.221, 8.561], [13.171, 1.16, 3.454], [10.905, 2.032, 9.35], [7.5, 1.73, 1.492], [7.682, 12.109, 3.442], [9.479, 4.192, 3.032], [0.302, 13.201, 12.463], [13.735, 11.72, 8.373], [12.719, 12.125, 4.94], [4.9, 3.563, 3.371], [10.907, 7.621, 12.198], [8.416, 11.161, 13.168], [4.932, 1.305, 6.454], [6.357, 1.836, 12.11], [0.016, 3.392, 7.876], [5.668, 4.485, 13.727], [3.305, 9.994, 4.543], [2.25, 3.481, 5.418], [7.902, 7.57, 9.675], [4.005, 8.543, 13.596], [7.944, 5.009, 2.021], [11.679, 10.586, 13.324], [3.218, 11.294, 9.312], [13.499, 13.723, 0.571], [10.138, 0.597, 5.618], [5.882, 10.279, 7.807], [6.47, 6.611, 6.821], [4.076, 8.178, 10.251], [9.205, 1.722, 10.479], [10.863, 2.186, 0.518], [8.228, 13.15, 12.803], [1.341, 8.174, 8.233], [8.842, 6.264, 0.59], [6.431, 8.042, 3.858], [5.816, 12.285, 4.284], [2.597, 6.294, 2.311], [3.429, 7.889, 5.301], [3.161, 10.088, 12.71], [5.273, 11.878, 0.902], [2.17, 2.096, 9.966], [11.283, 7.785, 1.825], [13.075, 0.695, 11.262], [13.3, 4.304, 2.416], [10.705, 5.803, 11.262], [8.978, 11.201, 4.773], [5.564, 3.208, 6.719], [12.804, 3.156, 4.015], [1.512, 9.527, 3.6], [12.499, 9.236, 6.495], [8.937, 2.145, 6.259], [2.083, 5.396, 10.06], [3.763, 13.352, 12.234], [1.85, 4.469, 13.7], [4.574, 11.774, 7.691], [10.207, 11.926, 7.905], [1.682, 12.572, 9.11], [3.027, 5.168, 8.293], [6.909, 6.255, 4.852], [11.985, 6.542, 8.224], [2.514, 12.4, 3.644], [2.098, 13.316, 5.4], [7.741, 7.971, 0.888], [0.304, 8.231, 13.695]]}}, "run_times": ["melt and quench on a learned NEP in LAMMPS, and an anneal on PET-MAD-S 1.6, 6 runs (100 atoms): 1,163 to 1,465 s each on 4 vCPUs (AMD EPYC).", "r²SCAN+rVV10 relaxation in VASP, 6 runs (100 atoms): 311 to 2,102 s each on 16 vCPUs (AMD EPYC, Intel Xeon).", "r²SCAN response to a field in VASP, 4 runs (100 atoms): 1,249 to 3,400 s each on 16 vCPUs (AMD EPYC, Intel Xeon).", "r²SCAN+rVV10 force constants in VASP, with no result: 412 s on 16 vCPUs (AMD EPYC).", "r²SCAN+rVV10 elastic constants in VASP, 6 runs (100 atoms): 688 to 2,410 s each on 16 vCPUs (AMD EPYC, Intel Xeon).", "HSE06 levels in VASP, 4 runs (100 atoms): 73 to 203 s each on 16 vCPUs (AMD EPYC).", "r²SCAN optical spectrum in VASP, 4 runs (100 atoms): 312 to 615 s each on 16 vCPUs (AMD EPYC, Intel Xeon).", "r²SCAN+rVV10 force constants in VASP, 3 runs (100 atoms): 572 to 649 s each on 16 vCPUs (AMD EPYC, Intel Xeon)."]}